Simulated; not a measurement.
{"title": "A matched pair for the selective deposition of HfO₂: HfCp(NMe₂)₃, with OctPO₃H₂ as the inhibitor, on W(110) and on SiO₂", "precursor": "HfCp(NMe₂)₃ [(cyclopentadienyl)tris(dimethylamido)hafnium]", "inhibitor": "OctPO₃H₂ [octylphosphonic acid]", "co-reactant": "H₂O [water]", "series": ["Selective deposition: HfCp(NMe₂)₃ [(cyclopentadienyl)tris(dimethylamido)hafnium], after each inhibitor, on two surfaces. The first is bare W(110), and the second is amorphous SiO₂ with 4.1 OH per nm²"], "method": "Plane-wave PAW DFT, on periodic slabs. Learned potentials quenched any glass and proposed the poses and paths, and r²SCAN+rVV10 refined the lowest, so it gives the structures, bond lengths and charges. The other functionals' energies are single points on those structures, with hybrids only where the slab has a gap. A lower pose or path may exist, and only a few sorts of first reaction were searched. On a layer those were up to three sorts at what is left of the surface, and one attack on the inhibitor.", "known_errors": "Such calculations failed our test of whether they predict a measured selectivity. A kinetic rule, which we fixed beforehand, turned their energies into a call of growth on one surface, on the other, or with no selectivity. It was right for 22 of 50 published cases (44%), where always saying “no selectivity” is right for 25. Of the 25 selective cases it got 6 and had 3 backwards, and it called 9 of the other 25 selective. Where all the functionals agreed it was right for 19 of 38. On 24 further cases it got 11, as does that same guess. This tests the slabs, the energies and that rule together, and says nothing of any one energy's accuracy. The simpler comparisons of rates that are given here weren't tested themselves, and neither they nor the methods' agreement should be read as a forecast of whether or where a film grows. Each surface is one small, ideal patch, which is taken to stay as it is. A rate is that of the most reactive site that was found, however scarce, so a face with few such sites can seem as reactive as one with many. Steps, grain boundaries, dirt, later reactions, the precursor's decomposition in the gas and the growth of nuclei are left out, so a ratio of first steps' rates isn't a film's selectivity. This method's transition states missed our check against measurements: r²SCAN+rVV10 put 18 of 19, mostly of small molecules on silicon and metals, lower against the gas than experiments do, and was off by 0.38 eV on average (76% of their mean size, or 3.7 decades in a rate at 250 °C), and rev-vdW-DF2 by 0.30 eV (59%). A second check judged r²SCAN+rVV10's mean errors by pass marks that we fixed beforehand. Its measurements are mostly of small molecules, and its desorptions mostly of weakly bound ones, near 200 K. The 55 free-energy barriers to desorption from metals were 22% off, mostly too high, which passes, but is no better than guessing one value for all (rev-vdW-DF2 was 30% off, mostly too low, and misses). Without Au and Ag r²SCAN+rVV10's error is 32%, which would miss. The 31 on bare oxides and graphite were 18% off, which passes (rev-vdW-DF2 was 29% off, and misses). The 20 prefactors of desorption were 1.5 decades off, mostly too high, which only just passes, but is no better than guessing one value for all. The 16 free-energy barriers to a first reaction on metals were 26% off, mostly too low, which misses (rev-vdW-DF2 was 26% off, mostly too low, and misses). The 14 free-energy barriers to a layer's decomposition on metals were 51% off, mostly too high, which misses, and is no better than guessing one value for all (rev-vdW-DF2 was 50% off, and misses). The worst was four times too high, in a perfect layer that left its fragments no free site, and 3 more layers gave no value. The 10 chances that a precursor reacts at a collision were 4.2 decades off, too high in 8, which misses, and is no better than guessing one value for all (rev-vdW-DF2 was 4.0 decades off, too high in 8, and misses). About half of those references are our estimates from the dose that saturates a face, whereas the calculation is for its best site. The 12 chances that H₂ or CH₄ reacts at a collision with a metal were 1.6 decades off, too high in 12, which passes (rev-vdW-DF2 was 1.0 decades off, too high in 10, and passes). The 43 full layers' densities were 27% off, which misses. On metals the outcome was right for 42 of 43 molecules that react on heating, and 18 of 27 that leave whole, which misses. Another 5 of its slowest cases hadn't ended. No rate was checked for a precursor of Mo, Ru or Hf, on a native oxide, or for any precursor on a layer. The SiO₂ slab isn't in its lowest form. The values here count from the slab as it was prepared, unless they say otherwise.", "definitions": "Energies are electronic ones, in eV, with no zero-point term. A binding energy, a top and a reaction energy count from the surface and the molecule apart, and are negative where they lie lower. A reaction's top is its highest saddle, or what stands in for one, and its products may lie higher still. Its barrier is that top above the whole molecule's bound state, as it's given. No barrier was searched between that state and the gas or a path's start, so the desorption barrier is taken as the binding's size. A reaction's values are those of the site where its path was followed, and its product may lie lower at another. A table of the fastest reaction's rates takes each method's own fastest at each temperature. But on a layer each reaction's way in from the gas was followed too, and gives the top where it's the harder step. A layer's loss counts from the intact layer, with any co-reactant apart. It's that of one of the better-held molecules, so a weaker one may go sooner, and the last ones later. A method that has no value for it is given r²SCAN+rVV10's in the fates. Those and the uptakes are a freshly dosed layer's, before any co-reactant. A star marks what is bound to the surface, and ·H a molecule or ligand that has taken up a hydrogen.", "rates": {"about": "Rates are by transition-state theory, from each named method's energies on r²SCAN+rVV10's structures, with a value for each temperature. The spread is the range of the methods' logarithms. rev-vdW-DF2 and optB88-vdW are close kin, so their agreement shows little. Gases are ideal, with their translation, rigid rotation, symmetry number and spin. Calculated vibrations are r²SCAN+rVV10's harmonic ones, of the whole molecule and of the surface's light atoms that it engages. A small imaginary one counts as real, and any under 50 cm⁻¹ is raised to that. Estimated vibrations come from a rule of ours, which turns a gas's rigid motions into soft vibrations and is fitted to calculated ones, so their prefactors are only typical ones. On 919 calculated states, most of them outside that fit, it misses the free energy's thermal part by 12% on average (about 13-fold in a rate at 280 °C), and by far more with bulky ligands, so it's shifted to match a like calculated state where there is one. For a bulky precursor that is bonded or reacting on an insulator's layer, that shift instead comes from fits of ours to how tightly its structure is held, made on about 4,000 calculated states. With each face left out in turn, they miss those states' thermal part by 5% on average (about threefold in a rate at 250 °C). They're less sure in the most crowded states, and at a top that is no saddle. On a conductor's layer the same fits are used, and are less sure, since they were made on insulators. They're corrected there by half of their mean miss on the clean face, for that precursor or else for others. Every site is taken to cover 0.2 nm², to match the calculated one, to ignore its neighbours and to trap each molecule that strikes it while it's empty. Desorption follows from that by detailed balance. “At once” marks a constant over kT/h, about 10¹³ s⁻¹, where this theory fails and no spread is given. A reaction's rate is how fast an unreacted site is converted for good, if that were its only reaction. A product can fall back until its by-product leaves, or until a further step uses it up, which is assumed to take a second. Only the time that a site spends unreacted is counted, so a rate can exceed that step's. A layer's group that leaves as a molecule counts as lost only once it's in the gas. An H atom that splits off an arriving molecule on a metal is assumed not to return. The rate includes the wait for a molecule, so it can't exceed the collisions, and methods that all reach that limit may still differ on the barrier. Tunnelling, other conformers and a weakly bound molecule's free gliding are left out, so the spread isn't the whole error. These are single steps on an ideal face, and not rates of growth.", "celsius": [150, 250, 350], "pressures_Pa": {"inhibitor": 100, "co-reactant": 100}}, "surfaces": {"W(110)": {"is": "bare W(110)", "work_function_eV": {"r²SCAN+rVV10": 4.99}}, "SiO₂": {"is": "amorphous SiO₂ with 4.1 OH per nm²", "note": "This is one patch of 1.5 nm² of one glass, whose sites differ from each other and from other patches'. It has strained small rings, and hollows about 5 Å deep.", "slab's_band_edges_from_the_vacuum_eV": {"r²SCAN+rVV10": {"highest_filled": -8.15, "lowest_empty": -1.93}, "HSE06-D3(BJ)": {"highest_filled": -9.09, "lowest_empty": -1.75}}}}, "precursor_on_the_clean_surfaces": {"W(110)": {"cell": "1.13 nm², 64 atoms before the gas, 3×3 k-points and 510 eV", "doubts": ["Some of these results are doubtful; see the notes after them."], "whole_molecule": {"held_by": "3 bonds between its Hf and the face's W, 7 bonds between its C and the face's W and 2 bonds between its N and the face's W", "shortest_distances_Å": {"its Hf to the face's W": 2.91, "its C to the face's W": 2.22, "its N to the face's W": 2.3}, "its_most_stretched_bond": "Hf–C, by 90%", "bader_charge_of_the_bound_molecule_e": -1.34, "binding_energy_eV": {"r²SCAN+rVV10": -4.46, "rev-vdW-DF2": -3.85, "optB88-vdW": -3.6, "spread": "0.86 eV (19%)"}, "vibrations": "calculated", "desorption": {"log10_prefactor_per_second_at_250_C": 22.3, "log10_rate_constant_per_second": {"r²SCAN+rVV10": [-31.5, -21.2, -14.2], "rev-vdW-DF2": [-24.2, -15.3, -9.3], "optB88-vdW": [-21.2, -12.9, -7.2], "spread": [10.3, 8.3, 7.0]}}}, "fastest_reaction_by_r²SCAN+rVV10_at_250_C": {"equation": "HfCp(NMe₂)₃ → C₁₁H₂₂HfN₃* + H*, by C–H scission", "doubts": ["Its top is the highest structure on the lowest way through all that DFT's search calculated, and may be no true saddle.", "Some of these results are doubtful; see the notes after them."], "sort": "scission of one of its C–H bonds", "lengths_at_its_top_Å": {"C–H, parting": 1.48}, "bader_charge_of_the_gas's_atoms_at_its_end_e": -2.16, "vibrations": "calculated", "log10_prefactor_per_second_at_250_C": 12.9, "notes_on_the_results": {"doubts": ["An approximate top stands in for its transition state, so its rate is rough.", "On its path the molecule comes near its periodic image, so the values include that contact."]}}, "other_reactions": [{"equation": "HfCp(NMe₂)₃ → Hf(C₅H₅)(NMe₂)₂* + NMe₂*", "doubts": ["Some of these results are doubtful; see the notes after them."], "notes_on_the_results": {"doubts": ["On its path the molecule comes near its periodic image, so the values include that contact.", "Its reaction energy is that of a lower form of the product, to which no way was calculated."]}}, {"equation": "HfCp(NMe₂)₃ → Hf(NMe₂)₃* + C₅H₅*", "no_result": "DFT followed it, but its top, its product or its rate was unsound, so its values are left out. As calculated it wasn't clearly faster than those that are given, though it might be."}], "notes_on_the_results": {"doubts": ["The bound molecule comes within 2.2 Å of its periodic image, so its energy includes that contact.", "The bound molecule has a bond far longer than in the gas (Hf–C, by 90%), so it's only loosely called whole. Its binding, and the barriers that count from it, are those of a molecule that has already opened or partly come apart."]}}, "SiO₂": {"cell": "1.45 nm², 101 atoms before the gas, 1×1 k-points and 540 eV", "doubts": ["Some of these results are doubtful; see the notes after them."], "whole_molecule": {"held_by": "1 hydrogen bond between its N and the face's H", "shortest_distances_Å": {"its N to the face's H": 1.6}, "its_most_stretched_bond": "Hf–N, by 5%", "bader_charge_of_the_bound_molecule_e": 0.15, "binding_energy_eV": {"r²SCAN+rVV10": -1.3, "rev-vdW-DF2": -1.15, "optB88-vdW": -1.51, "HSE06-D3(BJ)": -1.37, "ωB97M-V": -1.32, "spread": "0.36 eV (28%)"}, "vibrations": "calculated", "desorption": {"log10_prefactor_per_second_at_250_C": 20.6, "log10_rate_constant_per_second": {"r²SCAN+rVV10": [6.2, 9.0, 10.9], "rev-vdW-DF2": [8.0, 10.4, 12.0], "optB88-vdW": [3.7, 6.9, 9.1], "HSE06-D3(BJ)": [5.4, 8.3, 10.3], "ωB97M-V": [6.0, 8.8, 10.7], "spread": [4.3, 3.5, 2.9]}}}, "fastest_reaction_by_r²SCAN+rVV10_at_250_C": {"equation": "O–H* + HfCp(NMe₂)₃ → O–Hf(C₅H₅)(NMe₂)₂* + HNMe₂", "sort": "exchange of its NMe₂ with the face's O–H", "lengths_at_its_top_Å": {"O–H, parting": 1.85, "H–N, forming": 1.02, "Hf–O, forming": 2.92}, "reaction_energy_with_the_by_product_in_the_gas_eV": {"r²SCAN+rVV10": -1.74, "rev-vdW-DF2": -1.66, "optB88-vdW": -1.95, "HSE06-D3(BJ)": -1.9, "ωB97M-V": -1.85, "spread": "0.29 eV (17%)"}, "desorption_barrier_of_the_by_product_eV": {"r²SCAN+rVV10": 0.58, "rev-vdW-DF2": 0.46, "optB88-vdW": 0.57, "HSE06-D3(BJ)": 0.44, "ωB97M-V": 0.62, "spread": "0.18 eV (31%)"}, "vibrations": "calculated"}, "other_reactions": [{"equation": "O–H* + HfCp(NMe₂)₃ → O–Hf(NMe₂)₃* + CpH", "doubts": ["Some of these results are doubtful; see the notes after them."], "r²SCAN+rVV10": {"reaction_energy_with_the_by_product_in_the_gas_eV": -0.67}, "notes_on_the_results": {"doubts": ["Another proposed path, which might be lower, came to nothing in DFT."]}}], "notes_on_the_results": {"doubts": ["One of its paths starts from a minimum at about -1.8 eV in r²SCAN+rVV10, which lies below the bound molecule but wasn't counted as whole. A molecule that settles there is held more firmly, and may face higher barriers, than is given."]}}}, "inhibitor_on_the_clean_surfaces": {"W(110)": {"cell": "1.48 nm², 84 atoms before the gas, 3×3 k-points and 540 eV", "doubts": ["Some of these results are doubtful; see the notes after them."], "whole_molecule": {"held_by": "1 bond between its O and the face's W", "shortest_distances_Å": {"its O to the face's W": 2.09}, "its_most_stretched_bond": "O–H, by 4%", "bader_charge_of_the_bound_molecule_e": -0.16, "binding_energy_eV": {"r²SCAN+rVV10": -2.48, "rev-vdW-DF2": -2.14, "optB88-vdW": -2.31, "spread": "0.34 eV (14%)"}, "vibrations": "calculated", "desorption": {"log10_prefactor_per_second_at_250_C": 20.9, "log10_rate_constant_per_second": {"r²SCAN+rVV10": [-8.7, -3.0, 0.8], "rev-vdW-DF2": [-4.6, 0.3, 3.6], "optB88-vdW": [-6.7]}}}, "fastest_reaction_by_r²SCAN+rVV10_at_250_C": {"equation": "OctPO₃H₂ → C₈H₁₈O₃P* + H*, by O–H scission", "doubts": ["Some of these results are doubtful; see the notes after them."], "sort": "scission of its O–H bond", "lengths_at_its_top_Å": {"O–H, parting": 1.14}, "bader_charge_of_the_gas's_atoms_at_its_end_e": -1.3, "reaction_energy_eV": {"r²SCAN+rVV10": -4.16, "rev-vdW-DF2": -3.67, "optB88-vdW": -3.84, "spread": "0.49 eV (12%)"}, "vibrations": "calculated", "log10_prefactor_per_second_at_250_C": 13.3, "notes_on_the_results": {"doubts": ["On its path the molecule comes near its periodic image, so the values include that contact."]}}, "other_reactions": [{"equation": "OctPO₃H₂ → C₈H₁₈O₃P* + H*, by C–H scission", "doubts": ["Some of these results are doubtful; see the notes after them."], "r²SCAN+rVV10": {"reaction_energy_eV": -2.96}, "notes_on_the_results": {"doubts": ["On its path the molecule comes near its periodic image, so the values include that contact.", "Its reaction energy is that of a lower form of the product, to which no way was calculated."]}}], "notes_on_the_results": {"doubts": ["The bound molecule comes within 2.0 Å of its periodic image, so its energy includes that contact."]}}, "SiO₂": {"cell": "2.90 nm², 202 atoms before the gas, 1×1 k-points and 540 eV", "whole_molecule": {"held_by": "2 hydrogen bonds between its O and the face's H and 2 hydrogen bonds between its H and the face's O", "shortest_distances_Å": {"its O to the face's H": 1.68, "its H to the face's O": 1.87}, "bader_charge_of_the_bound_molecule_e": 0.05, "binding_energy_eV": {"r²SCAN+rVV10": -1.79, "rev-vdW-DF2": -1.69, "optB88-vdW": -2.03, "HSE06-D3(BJ)": -1.92, "ωB97M-V": -1.79, "spread": "0.34 eV (19%)"}, "vibrations": "calculated", "desorption": {"log10_prefactor_per_second_at_250_C": 21.3, "log10_rate_constant_per_second": {"r²SCAN+rVV10": [0.9, 4.8, 7.4], "rev-vdW-DF2": [2.1, 5.8, 8.3], "optB88-vdW": [-1.9, 5.5], "HSE06-D3(BJ)": [-0.6, 3.6, 6.4], "ωB97M-V": [1.0, 4.9, 7.5]}}}, "fastest_reaction_by_r²SCAN+rVV10_at_250_C": {"equation": "OH* + OctPO₃H₂ → C₈H₁₈O₃P* + H₂O", "sort": "condensation of its O–H with the face's O–H group", "lengths_at_its_top_Å": {"O–H, parting": 1.23, "Si–O, parting": 1.77, "H–O, forming": 1.17, "Si–O, forming": 1.81}, "reaction_energy_with_the_by_product_in_the_gas_eV": {"r²SCAN+rVV10": -1.22, "rev-vdW-DF2": -1.11, "optB88-vdW": -1.35, "HSE06-D3(BJ)": -1.31, "ωB97M-V": -1.23, "spread": "0.24 eV (20%)"}, "desorption_barrier_of_the_by_product_eV": {"r²SCAN+rVV10": 0.29, "rev-vdW-DF2": 0.12, "optB88-vdW": 0.2, "HSE06-D3(BJ)": 0.09, "ωB97M-V": 0.27, "spread": "0.20 eV (69%)"}, "vibrations": "calculated and estimated"}, "other_reactions": [{"equation": "OctPO₃H₂ → C₈H₁₈O₃P* + H*, by O–H scission, opening one of the face's Si–O bonds", "r²SCAN+rVV10": {"reaction_energy_eV": -1.97}, "notes_on_the_results": {"doubts": ["At 250 °C its product mostly falls back.", "A path with a saddle 0.17 eV lower was passed over, for its poorer product or its other stages."]}}]}}, "inhibitor_layers": {"W(110)": {"form": "a layer of PC₈H₁₈O₃ from OctPO₃H₂, held by O–W bonds (OctPO₃H₂ → PC₈H₁₈O₃* + ½ H₂)", "doubts": ["Some of these results are doubtful; see the notes after them."], "molecules_in_the_cell": 8, "molecules_per_nm2": 5.4, "height_Å": 14.0, "bonds_to_the_face": {"O–W": {"mean_Å": 2.21}}, "share_of_the_face_hidden_from_above": 1.0, "widest_opening_from_above_Å": 0.2, "widest_opening_with_one_missing_Å": 0.0, "energy_of_adding_the_first_eV": {"r²SCAN+rVV10": -3.37, "rev-vdW-DF2": -2.99, "optB88-vdW": -3.21, "spread": "0.38 eV (11%)"}, "loss_by_heat": {"equation": "C₈H₁₈O₃P* → C₈H₁₈O₂P* + O*", "doubts": ["An acid's layer on a metal may also decompose by C–H scission, which wasn't searched, and so may go far sooner than this.", "Some of these results are doubtful; see the notes after them."], "reaction_energy_eV": {"r²SCAN+rVV10": -0.28, "rev-vdW-DF2": -0.26, "optB88-vdW": -0.18, "spread": "0.10 eV (36%)"}, "vibrations": "estimated", "log10_rate_of_crossing_its_top_per_molecule_per_second": {"r²SCAN+rVV10": [1.9, 4.1, 5.6], "rev-vdW-DF2": [4.6, 6.0], "optB88-vdW": [1.3, 3.6, 5.2]}, "notes_on_the_results": {"doubts": ["By r²SCAN+rVV10 at 250 °C its product mostly falls back, so its rate of crossing is an upper limit on its decomposing by this path.", "Its top has no imaginary vibration among the atoms that were moved, so it's very flat, or needs more of the face to move.", "One of its bonds parts where no saddle was located, so its saddle is that of another stage.", "In C₈H₁₈O₃P* → C₈H₁₈O₂P* + O* nothing was followed to the gas. Its products lie where the path ended, which may be far above their lowest places. So the molecule may decompose nearly as fast as it crosses that top."]}}, "loss_by_H₂O": {"equation": "C₈H₁₈O₃P* + H₂O → OctPO₃H₂ + OH* (one of its paths)", "doubts": ["Some of these results are doubtful; see the notes after them."], "note": "In r²SCAN+rVV10 its top is crossed far faster than this, and the rate is set by the escape of what leaves.", "reaction_energy_with_the_by_product_adsorbed_eV": {"r²SCAN+rVV10": -0.08, "rev-vdW-DF2": -0.01, "optB88-vdW": -0.05, "spread": "0.07 eV"}, "reaction_energy_with_the_by_product_in_the_gas_eV": {"r²SCAN+rVV10": 2.04, "rev-vdW-DF2": 1.77, "optB88-vdW": 2.22, "spread": "0.45 eV (22%)"}, "vibrations": "calculated", "log10_rate_per_molecule_per_second": {"r²SCAN+rVV10": [-11.7, -7.0, -3.9], "rev-vdW-DF2": [-8.5, -4.5, -1.8], "optB88-vdW": [-13.8, -8.8, -5.3], "spread": [5.3, 4.3, 3.5]}, "notes_on_the_results": {"doubts": ["The layer is crowded, in that its weakest molecule gains 0.8 eV less than a lone one in r²SCAN+rVV10. Any one molecule's loss can relieve that, so a fast loss may only thin the layer."]}}, "notes_on_the_results": {"doubts": ["The program warned of the cell with 8 molecules (density in vacuum).", "The program warned of the cell with 9 molecules (density in vacuum)."]}}, "SiO₂": {"form": "a layer of PC₈H₁₈O₃ from OctPO₃H₂, held by O–Si bonds, in place of some of the face's OH (OctPO₃H₂ + OH* → PC₈H₁₈O₃* + H₂O)", "molecules_in_the_cell": 6, "molecules_per_nm2": 4.1, "height_Å": 9.7, "bonds_to_the_face": {"O–Si": {"for_each_molecule": 1.2, "mean_Å": 1.67}}, "share_of_the_face_hidden_from_above": 1.0, "widest_opening_from_above_Å": 0.2, "widest_opening_with_one_missing_Å": 0.7, "energy_of_adding_the_first_eV": {"r²SCAN+rVV10": -1.18, "rev-vdW-DF2": -1.12, "optB88-vdW": -1.49, "HSE06-D3(BJ)": -1.34, "ωB97M-V": -1.28, "spread": "0.37 eV (31%)"}, "loss_by_H₂O": {"equation": "C₈H₁₈O₃P* + H₂O → OctPO₃H₂ + OH*", "doubts": ["Some of these results are doubtful; see the notes after them."], "note": "In r²SCAN+rVV10 its top is crossed far faster than this, and the rate is set by the escape of what leaves.", "reaction_energy_with_the_by_product_adsorbed_eV": {"r²SCAN+rVV10": -0.43, "rev-vdW-DF2": -0.47, "optB88-vdW": -0.52, "HSE06-D3(BJ)": -0.36, "ωB97M-V": -0.44, "spread": "0.16 eV (37%)"}, "reaction_energy_with_the_by_product_in_the_gas_eV": {"r²SCAN+rVV10": 1.07, "rev-vdW-DF2": 0.78, "optB88-vdW": 1.18, "HSE06-D3(BJ)": 1.04, "ωB97M-V": 1.2, "spread": "0.42 eV (39%)"}, "vibrations": "calculated", "log10_rate_per_molecule_per_second": {"r²SCAN+rVV10": [-1.0, 1.6], "rev-vdW-DF2": [4.0, 4.0], "optB88-vdW": [0.5], "HSE06-D3(BJ)": [-0.6, 1.8], "ωB97M-V": [0.3]}, "notes_on_the_results": {"doubts": ["One of its bonds parts where no saddle was located, so its saddle is that of another stage.", "The layer is crowded, in that its weakest molecule gains 0.4 eV less than a lone one in r²SCAN+rVV10. Any one molecule's loss can relieve that, so a fast loss may only thin the layer."]}}}}, "precursor_on_a_full_layer": {"W(110)": {"note": "These take the layer as given, though r²SCAN+rVV10 doesn't show it to stay at 150 or 250 or 350 °C.", "cell": "1.48 nm², with 324 atoms in the slab and its layer, 2×2 k-points and a cutoff of 540 eV", "not_searched": ["The clean face's reaction HfCp(NMe₂)₃ → Hf(NMe₂)₃* + C₅H₅* wasn't searched here."], "whole_molecule": {"held_by": "no bond or hydrogen bond, going by distances", "shortest_distances_Å": {"its H to an inhibitor's H": 2.22}, "height_of_its_Hf_above_the_undisturbed_layer's_highest_heavy_atom_Å": 2.8, "bader_charge_of_the_bound_molecule_e": 0.01, "binding_energy_eV": {"r²SCAN+rVV10": -0.64, "rev-vdW-DF2": -0.59, "optB88-vdW": -0.91, "spread": "0.32 eV (50%)"}, "vibrations": "estimated", "desorption": {"log10_rate_constant_per_second": {"r²SCAN+rVV10": [12.8, "at once", "at once"], "rev-vdW-DF2": ["at once", "at once", "at once"], "optB88-vdW": [9.6, 11.5, 12.7]}}}}, "SiO₂": {"cell": "1.45 nm², with 269 atoms in the slab and its layer, 1×1 k-points and a cutoff of 540 eV", "not_searched": ["The layer leaves no site for exchange of its NMe₂ with the face's O–H.", "The clean face's reaction O–H* + HfCp(NMe₂)₃ → O–Hf(NMe₂)₃* + CpH wasn't searched here."], "whole_molecule": {"held_by": "no bond or hydrogen bond, going by distances", "shortest_distances_Å": {"its H to an inhibitor's H": 2.26}, "height_of_its_Hf_above_the_undisturbed_layer's_highest_heavy_atom_Å": 1.8, "bader_charge_of_the_bound_molecule_e": 0.01, "binding_energy_eV": {"r²SCAN+rVV10": -0.69, "rev-vdW-DF2": -0.63, "optB88-vdW": -0.97, "HSE06-D3(BJ)": -0.68, "ωB97M-V": -0.79, "spread": "0.34 eV (49%)"}, "vibrations": "estimated", "desorption": {"log10_rate_constant_per_second": {"r²SCAN+rVV10": [12.2, "at once", "at once"], "rev-vdW-DF2": [12.9, "at once", "at once"], "optB88-vdW": [8.9, 10.9, 12.2], "HSE06-D3(BJ)": [12.3, "at once", "at once"], "ωB97M-V": [11.1, 12.6, "at once"], "spread": [4.0, null, null]}}}}}, "precursor_on_a_layer_with_one_molecule_missing": {"W(110)": {"note": "These take the layer as given, though r²SCAN+rVV10 doesn't show it to stay at 150 or 250 or 350 °C.", "cell": "1.48 nm², with 294 atoms in the slab and its layer, 2×2 k-points and a cutoff of 540 eV", "not_searched": ["The clean face's reaction HfCp(NMe₂)₃ → Hf(NMe₂)₃* + C₅H₅* wasn't searched here."], "whole_molecule": {"held_by": "no bond or hydrogen bond, going by distances", "shortest_distances_Å": {"its Hf to an inhibitor's H": 3.33}, "height_of_its_Hf_above_the_undisturbed_layer's_highest_heavy_atom_Å": 2.9, "bader_charge_of_the_bound_molecule_e": 0.02, "binding_energy_eV": {"r²SCAN+rVV10": -0.68, "rev-vdW-DF2": -0.62, "optB88-vdW": -0.91, "spread": "0.29 eV (43%)"}, "vibrations": "estimated", "desorption": {"log10_rate_constant_per_second": {"r²SCAN+rVV10": [12.3, "at once", "at once"], "rev-vdW-DF2": ["at once", "at once", "at once"], "optB88-vdW": [9.6, 11.4, 12.6]}}}, "notes_on_the_results": {"doubts": ["The search met a form of the layer that lies 0.40 eV below the one that it was given, and its energies count from that."]}}, "SiO₂": {"cell": "1.45 nm², with 241 atoms in the slab and its layer, 1×1 k-points and a cutoff of 540 eV", "not_searched": ["The clean face's reaction O–H* + HfCp(NMe₂)₃ → O–Hf(NMe₂)₃* + CpH wasn't searched here."], "whole_molecule": {"held_by": "no bond or hydrogen bond, going by distances", "shortest_distances_Å": {"its Hf to an inhibitor's H": 3.08}, "bader_charge_of_the_bound_molecule_e": 0.02, "binding_energy_eV": {"r²SCAN+rVV10": -0.87, "rev-vdW-DF2": -0.78, "optB88-vdW": -1.18, "HSE06-D3(BJ)": -0.8, "ωB97M-V": -1.01, "spread": "0.40 eV (46%)"}, "vibrations": "estimated", "desorption": {"log10_prefactor_per_second_at_250_C": 19.1, "log10_rate_constant_per_second": {"r²SCAN+rVV10": [10.1, 11.9, 13.0], "rev-vdW-DF2": [11.1, 12.7, "at once"], "optB88-vdW": [6.4, 8.8, 10.5], "HSE06-D3(BJ)": [10.9, 12.5, "at once"], "ωB97M-V": [8.4, 10.5]}}}, "other_reactions": [{"equation": "O–H* + HfCp(NMe₂)₃ → O–Hf(C₅H₅)(NMe₂)₂* + HNMe₂", "r²SCAN+rVV10": {"reaction_energy_with_the_by_product_in_the_gas_eV": -0.29}, "notes_on_the_results": {"doubts": ["The search met a form of the layer that lies 0.26 eV below the one that it was given, and its energies count from that."]}}], "notes_on_the_results": {"doubts": ["The search met a form of the layer that lies 0.26 eV below the one that it was given, and its energies count from that."]}}}, "comparison": {"about": "These are calculated steps on ideal slabs, and no forecast of whether or where a film grows, even where the methods agree. A rule that we built on such steps called 22 of 50 published cases of selective deposition rightly (44%), where always saying “no selectivity” gets 25. What follows comes from the same states as the rates above. The precursor's uptake is how often an empty site gains it for at least a second. Where the bound molecule stays that long, every collision is assumed to count, less any that a calculated saddle before that state turns back. Otherwise it's the collisions times the chance of its likeliest reaction that leaves its central atom there. It has a range where a product can fall back or carry that atom off, or where the whole molecule, if it ignored its neighbours, would fill most sites but leaves within a second, as the further step that uses that state up takes a second or no time. Where r²SCAN+rVV10 has a by-product leave within that second, its calculated exit is the further step, and gives no range. By our own criterion the inhibitor stays where a lone molecule takes the layer's form within 100 s at 100 Pa, and then can't return to the gas within a second. A form that loses an H to a metal, or an acidic one to a bare metallic nitride's N or a metal's adsorbed O (whose hop to the metal is assumed), stays instead unless it's over 0.2 eV uphill in free energy, with that H adsorbed or gone as H₂ at 0.1 Pa, and always where we lack the H's energy. The layer is then taken to be complete, unless heat removes one of its molecules, or takes one over the top of a scission on a metal (other than a β hydrogen's), within a second, which may only thin it, and the precursor then has no rate. Nor has it where a form that wouldn't last crosses such a top, or loses one of two fragments other than H, sooner than it returns to the gas. Otherwise, where no form stays the surface is taken to be clean, though a few molecules may still break there, and where only another form does, whose layer wasn't calculated, the precursor has no rate. A layer is full by our own cut-off on what a further molecule gains, and a missing molecule's site is as it was before the inhibitor came. Further bonds, cross-links and reactions of a molecule's leftover ligands are left out, and only a few sorts of loss were searched. A form that has given off a by-product is assumed not to return, though on a hydroxylated oxide it might, by taking a neighbouring OH's proton.", "the_inhibitor's_fate": {"W(110)": {"note": "These leave out a possible way of decomposing, which wasn't searched.", "r²SCAN+rVV10": ["thins or decomposes", "thins or decomposes", "thins or decomposes"], "rev-vdW-DF2": ["thins or decomposes", "thins or decomposes", "thins or decomposes"], "optB88-vdW": ["thins or decomposes", "thins or decomposes", "thins or decomposes"]}, "SiO₂": {"note": "These leave out its decomposition, which has no calculated rate.", "r²SCAN+rVV10": ["stays", "stays", "stays"], "rev-vdW-DF2": ["stays", "stays", "stays"], "optB88-vdW": ["stays", "stays", "stays"], "ωB97M-V": ["stays", "stays", "stays"]}}, "log10_of_the_precursor's_uptake_on_W(110)_over_that_on_SiO₂": {"without the inhibitor": {"r²SCAN+rVV10": [0.0, 0.0, 0.0], "rev-vdW-DF2": [0.0, 0.0, 0.0], "optB88-vdW": [0.0, 0.0, 0.0], "spread": [0.0, 0.0, 0.0]}}, "at_250_C": {"the inhibitor": "By r²SCAN+rVV10, on W(110) the inhibitor thins or decomposes, and on SiO₂ it stays. On W(110) heat breaks up a better-held molecule of the layer in very roughly 10^-4 s (C₈H₁₈O₃P* → C₈H₁₈O₂P* + O*, -0.3 eV), though its fragments may rejoin. What that leaves can differ from the calculated gap. On SiO₂ H₂O removes a better-held molecule of the layer in very roughly 10^-2 s (C₈H₁₈O₃P* + H₂O → OctPO₃H₂ + OH*, +1.1 eV), which may only thin it, as it's crowded. What that leaves can differ from the calculated gap. On SiO₂ no rate is given for the layer's loss by heat.", "without the inhibitor": "By r²SCAN+rVV10, on W(110) the precursor binds by 4.5 eV and stays, and is assumed to be taken up at every collision, which is an upper limit, as any barrier on its way in is left out. On W(110) its bound state already has a bond far longer than in the gas, and so is partly reacted. On SiO₂ the precursor is taken up by reacting (O–H* + HfCp(NMe₂)₃ → O–Hf(C₅H₅)(NMe₂)₂* + HNMe₂), at about 10^4 s⁻¹. Its calculated uptake is within tenfold on the two by all 3 methods. It's over 1 s⁻¹ on both by all 3 methods."}}, "run_times": {"about": "Measured hours of all the calculations that this pair draws on, most of which other records share. A card is a GPU.", "programs": ["dft", "dft", "PET-MAD-S 1.6.0", "dft-python", "simple-dftd3 1.7"], "r²SCAN+rVV10": {"core_hours": 4130.84, "card_hours": 0.39}, "rev-vdW-DF2": {"core_hours": 414.23}, "optB88-vdW": {"core_hours": 409.44}, "HSE06-D3(BJ)": {"core_hours": 130.82, "card_hours": 0.09}, "ωB97M-V": {"core_hours": 398.39, "card_hours": 0.19}, "searches, and other runs": {"core_hours": 1941.76, "card_hours": 0.36}}}